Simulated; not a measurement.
{"formula": "Nb2Ir2SnGe", "space_group": "Pm", "property": "orbital make-up of the electronic states", "method": {"name": "r²SCAN, with Löwdin's projections of the states", "program": "our DFT code", "known_error": "In our tests on 61 crystals, our DFT code and VASP agreed within 0.05 eV on a centre and 1 point on a share nine times in ten, but another choice of orbitals often changes a share by 10 to 60% of itself, and typically moves a centre by 0.1 eV, or by 0.3 for an early metal's d and 0.7 for a metal's p."}, "notes": ["Our DFT code projects the states on free atoms' orbitals, made orthogonal by Löwdin's method, and our own script averages over energy, so counts and shares are approximate.", "A shell's centre is the mean energy of the middle 80% of its filled states, over all its element's atoms, and its marks are the means around their 10% and 90% points. Its count includes its share of the bonds, so a formally empty shell has one too.", "Energies are from the valence-band top, and states are counted down to −12 eV, or −17 for Nb 4d, Sn 5s, Sn 5p, Ge 4s and Ge 4p. A shell may have gaps between its marks, so its centre is a mean and needn't be a level. Weight in a distant band can pull a mark far out, and the centre too.", "The shares of the highest filled and the lowest empty state are means over any states that are degenerate with them. Those within 0.3 eV can differ, since a flatter band nearby can outweigh that state.", "The rest of the states lies in shells that aren't named, such as most elements' outer s, or in no orbital, as between the atoms. Most metals' empty p shells aren't projected on, so their neighbours' counts and shares take in part of that weight.", "These states are calculated without spin–orbit coupling, which would split Ir 5d and Sn 5p.", "The remaining notes are on the crystal's structure and ground state.", "In an intermetallic compound, boride, carbide or silicide of a transition metal, the gap in r²SCAN can be too wide as well as too narrow."], "structure": {"cell": {"a": 10.559, "b": 4.308, "c": 10.571, "beta": 109.48}, "sites": [["Nb", "1a", 0, 0, 0], ["Nb", "1a", 0.2442, 0, 0.752], ["Nb", "1a", 0.4945, 0, 0.4897], ["Nb", "1a", 0.7496, 0, 0.2473], ["Nb", "1b", 0.1217, 0.5, 0.3664], ["Nb", "1b", 0.37, 0.5, 0.1227], ["Nb", "1b", 0.6263, 0.5, 0.8763], ["Nb", "1b", 0.8697, 0.5, 0.6218], ["Ir", "1a", 0.2433, 0, 0.9992], ["Ir", "1a", 0.4975, 0, 0.7479], ["Ir", "1a", 0.7404, 0, 0.4909], ["Ir", "1a", 0.9997, 0, 0.2433], ["Ir", "1b", 0.1199, 0.5, 0.6294], ["Ir", "1b", 0.3699, 0.5, 0.3643], ["Ir", "1b", 0.6293, 0.5, 0.1282], ["Ir", "1b", 0.878, 0.5, 0.8781], ["Sn", "1a", 0.4976, 0, 0.9995], ["Sn", "1a", 0.7478, 0, 0.7469], ["Sn", "1a", 0.9971, 0, 0.4964], ["Sn", "1b", 0.3703, 0.5, 0.6204], ["Ge", "1a", 0.247, 0, 0.2459], ["Ge", "1b", 0.1215, 0.5, 0.8748], ["Ge", "1b", 0.6215, 0.5, 0.37], ["Ge", "1b", 0.8742, 0.5, 0.1228]], "relaxed_in": "r²SCAN", "starting_structure": "a calculated one from the Open Quantum Materials Database"}, "values": {"filled_shells": {"Nb 4d": {"electrons_per_atom": 4.1, "centre_eV": -2.24, "lower_mark_eV": -5.3, "upper_mark_eV": -0.5}, "Ir 5d": {"electrons_per_atom": 7.9, "centre_eV": -3.11, "lower_mark_eV": -4.7, "upper_mark_eV": -1.5}, "Sn 5s": {"electrons_per_atom": 1.3, "centre_eV": -7.88, "lower_mark_eV": -9.0, "upper_mark_eV": -2.9}, "Sn 5p": {"electrons_per_atom": 2.9, "centre_eV": -2.96, "lower_mark_eV": -5.2, "upper_mark_eV": -0.5}, "Ge 4s": {"electrons_per_atom": 1.4, "centre_eV": -8.82, "lower_mark_eV": -9.8, "upper_mark_eV": -3.9}, "Ge 4p": {"electrons_per_atom": 3.0, "centre_eV": -3.03, "lower_mark_eV": -5.2, "upper_mark_eV": -0.6}}, "shares_within_0.3_eV_of_the_valence_band_top_percent": {"Nb 4d": 37, "Ir 5d": 31, "Sn 5p": 14, "Ge 4p": 11, "the rest": 6}, "shares_within_0.3_eV_of_the_conduction_band_bottom_percent": {"Nb 4d": 91, "Ge 4p": 2, "Sn 5p": 2, "Ir 5d": 2, "the rest": 2}, "shares_of_the_highest_filled_state_percent": {"Ir 5d": 38, "Nb 4d": 35, "Sn 5p": 11, "Ge 4p": 8, "the rest": 7}, "shares_of_the_lowest_empty_state_percent": {"Nb 4d": 98, "the rest": 2}}, "ground_state": {"method": "r²SCAN", "program": "our DFT code", "energy_above_hull_meV_per_atom": 16, "magnetic_order": "none"}, "run_times": {"this_property": ["Our DFT code, r²SCAN single point with density of states (24 atoms, 63 k-points, 468-point k-mesh for the density of states): 3.6 min on 16 vCPUs (AMD EPYC)."]}}